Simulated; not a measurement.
{"material": "amorphous SiO₂/largely crystalline HfO₂ with an oxide layer of 50% Ag and 50% Tl", "family": "dipole layers between amorphous silica and largely crystalline hafnia", "design": {"dopant": "Ag", "codopant": "Tl", "share": 50}, "added_cations_1e14_per_cm2": {"Ag": 3.63, "Tl": 3.63}, "method": "Learned potentials made this structure. NEP89 quenched the two films, and PET-MAD relaxed them, and then, with every mass set to 25 u, melted the middle of the stack at 5000 K, held it at 3200 K for 4.5 ps, cooled it to 1400 K in 9 ps and then to 100 K, and relaxed it. r²SCAN at 500 eV (PAW, Γ point, dipole correction) then relaxed it for up to 12 steps, towards 0.12 eV/Å. Atoms tagged 0 stayed where the potentials put them, and those tagged 2 moved as one body. The undoped stacks' and crystalline oxides' values were calculated beforehand in the DFT code, with the same PAW files. A threshold shift is the vacuum step of a blank, which is the same stack with a layer of HfO₂, less this stack's.", "check_against_measurements": "This method missed its check: for six elements, differences between mean shifts were 0.32 V off, where 0.25 was allowed and predicting no change gives 0.44. That supports a large change's direction, and not its size. The other quantities are unchecked. No measured shift was compared for Ag. No measured shift was compared for Tl.", "limits": "There is no silicon channel, gate metal or fixed charge, and the layer was put at the interface by hand. The potentials have no explicit long-range electrostatics. PET-MAD's energies favour large dipoles more than r²SCAN's do, so it probably exaggerates differences between layers. The slab's free faces can set its gap. The melt's height is fixed by an assumed volume for each oxide, which the added thickness mostly repeats.", "note": "This is one small glass. Its step scatters from glass to glass by 0.6 to 1.2 V, depending on the layer, so only the mean of many is a prediction. A state's shares are as the DFT code divides it among the atoms, and another division would give other shares.", "zero_of_the_shifts": "The blank only adds HfO₂ to HfO₂, which should shift nothing, yet its vacuum step lies 0.26 ± 0.05 V from that of the stack with no layer, for an unknown cause. So the zero of these shifts is unsure by about that much, and those from the blank were mostly more negative than the measured ones.", "threshold_shift_of_all_cells_V": {"mean": -0.949, "standard_error": 0.081, "cells": 123, "mean_from_the_stack_with_no_layer": -0.672}, "r2SCAN": {"vacuum_step_hafnia_less_silica_eV": -0.735, "slab_gap_eV": 2.904, "highest_filled_state_shares": {"Si": 0.01, "O": 0.56, "Hf": 0.03, "Tl": 0.24, "Ag": 0.16}, "lowest_empty_state_shares": {"Si": 0.03, "O": 0.33, "Hf": 0.03, "Tl": 0.29, "Ag": 0.32}, "threshold_shift_V": -0.87, "largest_force_left_eV_per_angstrom": 0.062, "dopants": {"Ag": {"effective_coordination_number": 2.7, "oxygen_bond_angstrom": 2.247, "share_of_its_oxygens_on_Si": 0.62, "share_of_its_oxygens_on_Hf": 0.54}, "Tl": {"effective_coordination_number": 4.56, "oxygen_bond_angstrom": 2.759, "share_of_its_oxygens_on_Si": 0.59, "share_of_its_oxygens_on_Hf": 0.53}}, "Si_O_Si_bridges": 44, "oxygens_on_one_Si": 8, "O_O_bonds": 0}, "structure_from_the_learned_potentials": {"cell_angstrom": [10.5, 10.5, 29.0], "elements": "Si Si O O Si O O Si O Si Si Si O O O O Si Si O O O O Si O O O O O Si O Si O O O O O Si O Si O Si O O O O O O O O O Si O Si Si Si Si O Si O O O O O Si Si O O O O O O Si O Hf O Hf O O O O O O O O O Hf O Hf Hf O O O O O O Hf Hf O Hf Hf O O O O O O Hf Hf O Hf Hf Hf O O Hf O Hf O O Hf O Hf O O Hf Hf O Hf O O O O O O Hf O O O O Hf O Hf O O O Tl O Ag Ag O Tl Tl O Ag Tl Ag", "tags": "011000010001101000101101010110100101011010111000000101110001111011010101222121111121211212211212111121122221112122212222222212112221112211221111111111111111", "positions_angstrom": [[4.136, 7.156, 6.558], [8.5, 0.632, 10.632], [8.605, 4.701, 11.29], [8.192, 3.64, 8.876], [0.783, 10.255, 6.21], [3.46, 0.611, 9.242], [5.888, 6.121, 8.776], [3.845, 6.374, 11.898], [10.328, 5.417, 8.154], [1.398, 2.364, 6.703], [1.23, 7.497, 6.129], [5.84, 0.232, 14.675], [9.701, 0.365, 11.664], [1.045, 3.868, 6.279], [2.257, 3.237, 9.784], [9.166, 0.664, 9.075], [3.33, 0.616, 7.634], [4.938, 7.411, 9.173], [5.977, 9.313, 13.719], [4.761, 0.127, 7.095], [7.9, 2.124, 10.892], [2.134, 9.048, 10.406], [5.347, 4.935, 7.754], [3.481, 0.377, 11.874], [4.253, 4.158, 8.663], [4.484, 1.053, 14.474], [7.31, 9.97, 7.311], [1.846, 5.844, 9.431], [8.448, 4.972, 12.866], [4.71, 5.647, 6.438], [8.728, 3.411, 10.348], [0.608, 2.029, 8.084], [0.932, 1.259, 5.574], [1.28, 0.964, 10.457], [3.703, 7.352, 8.116], [3.671, 4.941, 11.117], [5.804, 9.42, 7.379], [7.035, 0.912, 13.692], [9.278, 4.763, 15.069], [8.168, 1.87, 6.929], [0.984, 2.302, 9.65], [9.794, 10.191, 6.806], [8.634, 9.273, 13.402], [7.316, 10.146, 11.251], [2.294, 6.966, 12.04], [0.265, 6.257, 5.685], [1.03, 7.616, 7.758], [5.348, 8.243, 6.311], [2.071, 10.156, 7.228], [5.714, 8.797, 8.883], [7.937, 3.423, 7.302], [10.287, 3.057, 10.402], [8.584, 0.428, 7.553], [2.658, 0.1, 10.561], [2.962, 4.677, 9.659], [1.308, 8.002, 11.303], [6.418, 3.913, 7.126], [10.377, 4.962, 6.592], [2.784, 7.264, 5.701], [4.576, 7.329, 10.754], [8.719, 3.664, 13.888], [0.284, 0.319, 14.083], [0.513, 8.711, 12.526], [0.256, 6.779, 8.923], [7.234, 9.972, 12.896], [5.851, 7.318, 16.083], [2.973, 2.084, 7.005], [10.498, 7.465, 10.335], [0.846, 8.879, 5.358], [7.997, 5.508, 15.687], [8.918, 4.305, 6.348], [10.066, 9.965, 12.958], [3.36, 0.417, 23.578], [9.98, 7.415, 22.114], [5.846, 2.165, 21.814], [8.419, 5.481, 19.501], [5.843, 5.664, 21.821], [4.37, 7.4, 19.956], [9.913, 2.274, 17.899], [4.474, 4.027, 19.872], [4.23, 5.722, 17.919], [9.4, 7.404, 19.931], [0.594, 9.163, 21.822], [9.468, 8.906, 17.771], [0.592, 5.666, 21.827], [0.343, 7.328, 18.084], [7.44, 0.678, 18.971], [2.067, 2.166, 23.206], [5.628, 4.137, 18.068], [8.608, 3.914, 23.582], [8.569, 2.17, 21.618], [4.202, 9.204, 17.909], [9.737, 0.365, 20.035], [3.322, 2.172, 21.622], [6.684, 8.834, 18.771], [9.979, 3.915, 22.111], [3.139, 2.246, 19.365], [1.652, 5.685, 17.954], [0.579, 3.909, 18.034], [8.758, 2.124, 19.446], [5.844, 9.164, 21.819], [6.697, 5.994, 18.64], [9.774, 3.936, 19.975], [3.32, 9.163, 21.625], [3.358, 3.914, 23.58], [8.566, 5.664, 21.626], [2.066, 5.664, 23.211], [3.056, 9.306, 19.581], [1.163, 7.946, 16.422], [5.389, 7.447, 18.054], [2.065, 9.163, 23.209], [8.53, 9.324, 19.459], [8.608, 0.418, 23.572], [8.607, 7.415, 23.584], [7.315, 9.163, 23.207], [9.654, 5.639, 17.992], [9.983, 0.415, 22.105], [6.167, 3.914, 23.632], [3.317, 5.664, 21.624], [7.316, 2.166, 23.202], [3.357, 7.414, 23.579], [4.732, 0.416, 22.108], [6.169, 0.417, 23.632], [0.917, 3.913, 23.638], [2.982, 5.681, 19.511], [7.314, 5.664, 23.209], [9.686, 5.773, 13.68], [6.021, 5.781, 14.845], [0.92, 0.416, 23.632], [0.917, 7.417, 23.642], [6.166, 7.415, 23.634], [2.239, 2.802, 17.543], [4.581, 0.351, 19.986], [2.099, 0.5, 19.278], [4.729, 3.914, 22.107], [8.569, 9.161, 21.624], [7.387, 3.617, 18.978], [1.789, 7.71, 19.465], [0.595, 2.167, 21.819], [4.729, 7.413, 22.108], [4.889, 2.143, 18.075], [5.678, 0.218, 18.184], [6.221, 0.033, 16.223], [1.911, 3.874, 19.742], [7.042, 5.64, 13.107], [4.949, 2.351, 12.133], [5.526, 4.295, 16.046], [3.356, 2.091, 15.921], [2.498, 0.153, 13.924], [0.042, 4.246, 15.889], [2.538, 5.926, 15.557], [0.84, 2.721, 13.528], [4.495, 6.189, 13.356], [7.992, 8.265, 16.136], [0.788, 0.251, 16.806], [10.462, 7.549, 14.757]]}, "structure_after_r2SCAN": {"cell_angstrom": [10.5, 10.5, 29.0], "elements": "Si Si O O Si O O Si O Si Si Si O O O O Si Si O O O O Si O O O O O Si O Si O O O O O Si O Si O Si O O O O O O O O O Si O Si Si Si Si O Si O O O O O Si Si O O O O O O Si O Hf O Hf O O O O O O O O O Hf O Hf Hf O O O O O O Hf Hf O Hf Hf O O O O O O Hf Hf O Hf Hf Hf O O Hf O Hf O O Hf O Hf O O Hf Hf O Hf O O O O O O Hf O O O O Hf O Hf O O O Tl O Ag Ag O Tl Tl O Ag Tl Ag", "tags": "011000010001101000101101010110100101011010111000000101110001111011010101222121111121211212211212111121122221112122212222222212112221112211221111111111111111", "positions_angstrom": [[4.136, 7.156, 6.558], [8.447, 0.698, 10.598], [8.514, 4.832, 11.181], [8.192, 3.64, 8.876], [0.783, 10.255, 6.21], [3.46, 0.611, 9.242], [5.888, 6.121, 8.776], [3.696, 6.455, 11.83], [10.328, 5.417, 8.154], [1.398, 2.364, 6.703], [1.23, 7.497, 6.129], [5.615, 0.516, 14.492], [9.644, 0.404, 11.607], [1.045, 3.868, 6.279], [2.244, 3.261, 9.747], [9.166, 0.664, 9.075], [3.33, 0.616, 7.634], [4.938, 7.411, 9.173], [5.761, 9.558, 13.589], [4.761, 0.127, 7.095], [7.896, 2.199, 10.899], [1.992, 9.092, 10.349], [5.347, 4.935, 7.754], [3.472, 0.29, 11.843], [4.253, 4.158, 8.663], [4.315, 1.417, 14.253], [7.31, 9.97, 7.311], [1.826, 5.866, 9.403], [8.206, 5.193, 12.715], [4.71, 5.647, 6.438], [8.718, 3.482, 10.351], [0.608, 2.029, 8.084], [0.932, 1.259, 5.574], [1.277, 1.028, 10.487], [3.703, 7.352, 8.116], [3.609, 4.994, 11.095], [5.804, 9.42, 7.379], [6.895, 1.115, 13.564], [8.996, 4.999, 14.911], [8.168, 1.87, 6.929], [0.958, 2.34, 9.653], [9.794, 10.191, 6.806], [8.454, 9.42, 13.357], [7.216, 10.258, 11.172], [2.146, 7.016, 11.957], [0.265, 6.257, 5.685], [1.03, 7.616, 7.758], [5.348, 8.243, 6.311], [2.071, 10.156, 7.228], [5.714, 8.797, 8.883], [7.937, 3.423, 7.302], [10.278, 3.131, 10.402], [8.584, 0.428, 7.553], [2.613, 0.098, 10.54], [2.939, 4.698, 9.63], [1.159, 8.075, 11.27], [6.418, 3.913, 7.126], [10.377, 4.962, 6.592], [2.784, 7.264, 5.701], [4.496, 7.38, 10.726], [8.426, 3.897, 13.758], [0.15, 0.404, 14.031], [0.354, 8.76, 12.492], [0.256, 6.779, 8.923], [7.08, 10.146, 12.818], [5.517, 7.569, 15.882], [2.973, 2.084, 7.005], [10.401, 7.48, 10.296], [0.846, 8.879, 5.358], [7.723, 5.754, 15.524], [8.918, 4.305, 6.348], [9.931, 10.031, 12.928], [2.889, 0.732, 23.342], [9.509, 7.73, 21.879], [5.375, 2.481, 21.579], [8.0, 5.79, 19.266], [5.372, 5.98, 21.586], [3.939, 7.708, 19.715], [9.456, 2.609, 17.654], [4.04, 4.335, 19.649], [3.807, 6.025, 17.678], [8.974, 7.708, 19.705], [0.123, 9.478, 21.586], [9.063, 9.206, 17.566], [0.121, 5.981, 21.592], [-0.064, 7.629, 17.895], [7.013, 0.983, 18.747], [1.596, 2.481, 22.971], [5.218, 4.436, 17.879], [8.137, 4.229, 23.347], [8.098, 2.486, 21.383], [3.788, 9.506, 17.666], [9.298, 0.68, 19.798], [2.851, 2.488, 21.387], [6.25, 9.14, 18.562], [9.508, 4.23, 21.876], [2.724, 2.531, 19.138], [1.234, 5.981, 17.75], [0.176, 4.197, 17.852], [8.324, 2.431, 19.212], [5.373, 9.479, 21.584], [6.266, 6.298, 18.44], [9.348, 4.242, 19.747], [2.849, 9.478, 21.39], [2.887, 4.23, 23.345], [8.095, 5.979, 21.39], [1.595, 5.979, 22.976], [2.63, 9.606, 19.34], [0.862, 8.311, 16.312], [4.976, 7.752, 17.826], [1.594, 9.479, 22.974], [8.093, 9.638, 19.235], [8.137, 0.733, 23.337], [8.136, 7.73, 23.349], [6.844, 9.479, 22.972], [9.246, 5.936, 17.767], [9.512, 0.731, 21.87], [5.696, 4.229, 23.397], [2.846, 5.979, 21.389], [6.846, 2.481, 22.967], [2.886, 7.729, 23.344], [4.261, 0.731, 21.872], [5.698, 0.732, 23.397], [0.446, 4.229, 23.403], [2.562, 5.986, 19.285], [6.844, 5.979, 22.974], [9.428, 6.002, 13.54], [5.796, 6.009, 14.697], [0.448, 0.731, 23.397], [0.446, 7.732, 23.406], [5.696, 7.731, 23.399], [1.859, 3.095, 17.316], [4.139, 0.659, 19.75], [1.67, 0.8, 19.066], [4.258, 4.23, 21.872], [8.098, 9.476, 21.389], [6.965, 3.931, 18.768], [1.366, 8.008, 19.277], [0.124, 2.482, 21.584], [4.258, 7.728, 21.873], [4.477, 2.439, 17.849], [5.26, 0.516, 17.964], [5.912, 0.296, 16.049], [1.49, 4.158, 19.529], [6.802, 5.881, 12.894], [4.866, 2.379, 11.811], [5.201, 4.549, 15.865], [3.043, 2.38, 15.696], [2.354, 0.317, 13.804], [-0.228, 4.496, 15.712], [2.25, 6.161, 15.408], [0.642, 2.895, 13.586], [4.269, 6.33, 13.313], [7.658, 8.498, 15.932], [0.36, 0.558, 16.666], [10.214, 7.674, 14.717]]}, "run_times": ["melt and quench of 2 cells with the learned potential PET-MAD, 64 runs (156 atoms): 1,989 to 6,281 s each on 4 vCPUs (AMD EPYC, Intel Xeon).", "r²SCAN relaxation, 124 runs (156 atoms): 122 to 889 s each on 16 vCPUs (AMD EPYC, Intel Xeon).", "HSE06 single point, 4 runs (156 atoms): 450 to 810 s each on 16 vCPUs (AMD EPYC, Intel Xeon)."]}